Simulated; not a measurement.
{"formula": "WOF4", "space_group": "I4", "property": "point defect", "of": {"defect": "interstitial F"}, "method": {"name": "HSE06 supercell at one k-point, with the atoms held where r²SCAN+rVV10 left them after a search in PBEsol, and corrected for its size", "program": "VASP 6.6.1, with our DFT code for the band gap and the permittivities, and pydefect 0.10.1 for the correction"}, "notes": ["Charges from +3 to −1 were calculated, in a supercell of 60 atoms whose images lie 9.8 Å apart. There, at one mean-value k-point, away from Γ, VASP relaxed 16 defect structures with PBEsol, and then, with r²SCAN+rVV10, the best at each charge that the defect held. A relaxation stops, often at its first step in the second functional, once it is predicted to gain under 4 meV more in the first or 8 meV in the second, and that gain is counted. One that runs out of steps may have up to 50 meV left. The size correction (after Kumagai and Oba) uses a static permittivity of 4.0 to 5.6 by axis.", "Each charge's spin was chosen at a k-point that splits degenerate levels, and in PBEsol unless another came close there, so a higher one may be the true one. Only its likeliest places were calculated, so a lower one may have been missed. Only the nearest neighbours are listed, so longer bonds may be left out.", "The remaining notes are on the crystal's structure and ground state.", "In a wide-gap oxide of Ti, V, Nb, Ta, Mo or W, the gap in r²SCAN+rVV10 is typically 0 to 15% below the measured edge of absorption, by our tests.", "With spin–orbit coupling a gap in r²SCAN+rVV10 is usually too narrow, so it needn't be nearer the real one than the gap without."], "caution": "Some of these results are doubtful; see the notes after them.", "values": {"host_band_gap_eV": 6.28, "stable_charges": [2, 1, 0, -1], "transition_levels": [{"charges": "+2/+1", "above_valence_band_eV": 1.61, "below_conduction_band_eV": 4.67}, {"charges": "+1/0", "above_valence_band_eV": 1.74, "below_conduction_band_eV": 4.54}, {"charges": "0/-1", "above_valence_band_eV": 3.3, "below_conduction_band_eV": 2.98}]}, "structure": {"cell": {"a": 6.317, "c": 3.955}, "sites": [["W", "2a", 0, 0, 0], ["O", "2a", 0, 0, 0.4346], ["F", "8c", 0.0857, 0.2746, 0.9186]], "relaxed_in": "r²SCAN+rVV10", "starting_structure": "a calculated one from the Materials Project"}, "ground_state": {"method": "r²SCAN+rVV10", "program": "our DFT code", "energy_above_hull_meV_per_atom": 0, "magnetic_order": "none"}, "notes_on_the_results": {"notes": ["VASP then ran HSE06 on four of the defect's structures and on the perfect cell, with the atoms held. Those are the states that were stable in r²SCAN or might become so, and the hybrid hasn't tested any other charge. The valence-band top is the perfect cell's highest level, moved by r²SCAN's step from its k-point to the true top, and the gap of 6.3 eV is HSE06's by our DFT code. These values leave out spin–orbit coupling, which narrows the ground state's gap by 0.13 eV.", "As the Fermi level rises through the gap, the defect's charge goes from +2 to +1, then 0, then −1. (+2/+1) lies 1.61 eV above the valence-band top and 4.67 eV below the conduction-band bottom. (+1/0) lies 1.74 eV above the valence-band top and 4.54 eV below the conduction-band bottom. (0/−1) lies 3.30 eV above the valence-band top and 2.98 eV below the conduction-band bottom.", "Counting from the valence-band top, the study from r²SCAN+rVV10's energies, in the same gap, has (+2/+1) at 1.52 eV; (+1/0) at 1.66 eV; (0/−1) at 3.34 eV.", "At a charge of −1, it has 1 W at 1.87 Å and 1 F at 2.24 Å, and one F atom has moved 0.8 Å away from it. At a charge of 0, with one unpaired electron and 70% of the atoms' spin on one O, it has 1 W at 1.90 Å, 1 O at 2.01 Å and 1 F at 2.25 Å, and one F atom has moved 0.8 Å away from it. At a charge of +1, it has 1 O at 1.44 Å. At a charge of +2, with one unpaired electron and 78% of the atoms' spin on one O, it has 1 O at 1.35 Å, and 2 W atoms have moved 0.7 to 0.8 Å off their sites.", "At a charge of +2, HSE06 leaves a force of 1.4 eV/Å, net of any in the perfect cell, on an atom, so that state might gain up to some tenths of an eV by relaxing.", "The charge +1 is stable by only 0.06 eV, which is within this method's error, so it may not be stable at all. In such a compound of W, HSE06's gap may be too wide as well as too narrow, and the levels' depths err with it."], "on_the_method": {"known_error": "This sort of defect wasn't checked systematically, but donors' levels deeper than 0.1 eV were 0.3 eV from measured ones on average, and anion vacancies' 0.5 eV."}}, "run_times": {"this_property": ["Our DFT code, r²SCAN single point, 2 runs (6 atoms): 5 s (108 k-points) and 9 s (500 k-points) on 4 vCPUs (AMD EPYC).", "Our DFT code, r²SCAN single point with band energies, 3 runs (6 atoms, 108 k-points): from 6 s (bands at 59 k-points) to 10 s (bands at 113 k-points) on 4 vCPUs (AMD EPYC), summing to 22 s.", "Our DFT code, HSE06 single point with band energies (6 atoms, 81 k-points, bands at 5 k-points): 18 s on 16 vCPUs (AMD EPYC).", "Our DFT code, r²SCAN single point with band energies (6 atoms, 360 k-points, bands at 4 k-points): 7 s on 4 vCPUs (AMD EPYC).", "Our DFT code, r²SCAN DFPT Γ-point phonons, permittivity and Born charges with their ground state (6 atoms, 108 k-points, further k-points of its own for the field's response): 46 s on 4 vCPUs (Intel Xeon Platinum 8223CL).", "pydefect, finite-size charge corrections, 21 runs: 2 to 4 s each on 4 vCPUs, summing to 47 s.", "Its runs, timed or not, include those on the perfect crystal, and the semilocal search for the defect's structures."]}}